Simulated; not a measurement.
{"formula": "V5Ge3", "space_group": "I4/mcm", "property": "relaxed structure and ground state", "method": {"name": "OFR2", "program": "VASP 6.6.1", "in_general": "The crystal is relaxed with density functional theory in VASP, a plane-wave PAW code, using OFR2, a meta-GGA functional that takes the density's Laplacian in place of the orbitals' kinetic energy, with spin. DFT starts from a learned potential's guess (PET-MAD or PET-OMat) where that lies near the starting structure, and from the starting structure too where the guess goes far. A few collinear magnetic orders are tried wherever a moment survives, and the relaxation keeps the starting symmetry unless such an order lowers it. All this is at 0 K, for perfectly ordered crystals, without zero-point energy, spin–orbit coupling, a Hubbard U or long-range dispersion forces. VASP gives the energies, forces and stresses, and our own optimiser moves the atoms and the cell, with the stress corrected for the finite cutoff. In our tests 14 of 17 magnets with up to four atoms gave a result, for 4 to 38 core-hours each, and most larger ones hadn't after three hours on 16 CPUs. Its stress missed its energy's slope by enough to move the volumes of elemental H, Mn and Fe by 4 to 5%, and its forces on Zr were noisy by up to 0.08 eV/Å. Two elements that it doesn't take here converged in it to energies that seem too low by over 0.1 eV per atom, and a compound could do the same.", "caveats": ["In our tests this functional took one or more elements, which it isn't run on, to energies that seem too low by over 0.1 eV per atom. A compound could do the same."]}, "values": {"volume_Å3_per_atom": 13.45, "density_g_per_cm3": 7.29, "formation_energy_eV_per_atom": -0.393, "band_gap_eV": 0.0, "magnetic_order": "none"}, "structure": {"cell": {"a": 9.486, "c": 4.784}, "sites": [["V", "4b", 0, 0.5, 0.25], ["V", "16k", 0.0753, 0.2288, 0], ["Ge", "4a", 0, 0, 0.25], ["Ge", "8h", 0.1661, 0.6661, 0]], "relaxed_in": "OFR2", "starting_structure": "a calculated one from the Materials Project", "before_relaxation": {"space_group": "I4/mcm", "cell": {"a": 9.576, "c": 4.853}, "sites": [["V", "4b", 0, 0.5, 0.25], ["V", "16k", 0.0749, 0.2286, 0], ["Ge", "4a", 0, 0, 0.25], ["Ge", "8h", 0.1664, 0.6664, 0]]}}, "notes_on_the_results": {"notes": ["Relaxed V₅Ge₃: space group I4/mcm, 16 atoms in the primitive cell, 13.45 Å³ per atom, 7.29 g/cm³", "Neighbours: V1 has 10 V (2 at 2.39 and 8 at 2.93 Å) and 4 Ge at 2.53 Å. V2 has 6 Ge at 2.50 to 2.73 Å and 9 V at 2.63 to 3.23 Å. Ge1 has 2 Ge at 2.39 Å and 8 V at 2.58 Å. Ge2 has 10 V at 2.50 to 2.73 Å.", "Formation energy: −0.393 eV per atom, from bcc V (space group Im-3m) and Ge (space group Fd-3m).", "Magnetism: no moments. No lower state came from starting with parallel or opposed spins.", "Band gap (OFR2): none, so it is a metal. The density of states at the Fermi level, averaged over about 0.1 eV, is 0.52 per eV per atom."]}, "run_times": {"this_calculation": ["VASP, OFR2 single point, 2 runs (16 atoms, light settings): 5.9 min (24 k-points, spin-polarised) and 8.2 min (160 k-points) on 4 vCPUs (AMD EPYC).", "VASP, OFR2 single point, 14 runs: from 4.8 min (16 atoms, 160 k-points, spin-polarised, light settings) to 2.7 h (32 atoms, 80 k-points, spin-polarised, light settings) on 16 vCPUs, summing to 6.1 h.", "The learned potential PET-OMat, finite-difference Hessian to precondition DFT's relaxation (16 atoms): 11 s on 4 vCPUs (Intel Xeon).", "VASP, OFR2 relaxation (16 atoms, 96 k-points, 4 steps): 7.2 min on 16 vCPUs (Intel Xeon).", "VASP, OFR2 single point with band energies (16 atoms, 256 k-points, bands at 82 k-points): 14 min on 16 vCPUs (AMD EPYC).", "Together these used 103 vCPU-hours."]}}